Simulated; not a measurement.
{"formula": "Sr3Ag2Ga4", "space_group": "C2/m", "property": "relaxed structure and formation energy", "method": {"name": "r²SCAN", "program": "dft", "known_error": "On alloys and other crystals with few anions or none in our tests, it missed measured formation enthalpies by 0.05 eV per atom and volumes by 1.5% on average. Its competing phases and elements may have used any of our builds. Put on one zero, their energies agreed within 0.13 meV per atom in nine of ten, but about one magnetic run in fifty ended in another state."}, "notes": ["The hull is built from a list of measured and predicted phases of these elements, in the same method. Most of those were relaxed by a learned potential and then loosely by DFT, which in a few left the potential's cell as it was.", "In our tests the cohesive energies of 22 transition metals missed by 0.4 eV per atom on average, and a compound carries its elements' errors in proportion.", "The states at the Fermi level are averaged over about 0.1 eV.", "A label such as Sr1 counts that element's sites, in the structure's order.", "The formation energy is relative to fcc Sr (ferromagnetic in r²SCAN, unlike the real metal; the moments lower that metal by about 8 meV per Sr atom), fcc Ag and α-Ga.", "Our list of phases has no other structure of this formula, so none was compared."], "values": {"formation_energy_eV_per_atom": -0.445, "energy_above_hull_meV_per_atom": 52, "cohesive_energy_eV_per_atom": 2.94, "band_gap_eV": 0.0, "states_at_fermi_level_per_eV_per_atom": 0.46, "unenhanced_sommerfeld_coefficient_mJ_per_K2_per_mol_of_atoms": 1.08, "density_g_per_cm3": 5.5, "volume_Å3_per_atom": 25.39, "magnetic_order": "none", "dimensions_of_bonding": 3, "is_polar": false, "nearest_neighbours_Å": {"Ga–Ga": 2.57, "Ag–Ga": 2.67, "Sr–Ga": 3.31}, "neighbours": {"Sr1": "8 Ga (2 at 3.31, 2 at 3.33 and 4 at 3.45 Å) and 4 Ag at 3.32 Å", "Sr2": "8 Ga at 3.31 to 3.49 Å and 4 Ag (2 at 3.35, 1 at 3.36 and 1 at 3.45 Å)", "Ag": "3 Ga (2 at 2.67 and 1 at 2.73 Å) and 6 Sr at 3.32 to 3.45 Å", "Ga1": "1 Ga at 2.57 Å, 2 Ag at 2.67 Å and 6 Sr at 3.31 to 3.45 Å", "Ga2": "2 Ga at 2.63 Å, 1 Ag at 2.73 Å and 6 Sr at 3.31 to 3.49 Å"}, "lowest_mixture_of_other_formulas": [{"formula": "SrGa2", "space_group": "P6/mmm", "share_of_atoms": 0.667, "formation_energy_eV_per_atom": -0.602, "structure_is_from": "the Materials Project"}, {"formula": "SrAg2", "space_group": "Imma", "share_of_atoms": 0.333, "formation_energy_eV_per_atom": -0.287, "structure_is_from": "the Materials Project"}], "energy_above_that_mixture_meV_per_atom": 52}, "structure": {"cell": {"a": 11.6, "b": 4.556, "c": 9.03, "beta": 106.73}, "sites": [["Sr", "2a", 0, 0, 0], ["Sr", "4i", 0.3251, 0, 0.3386], ["Ag", "4i", 0.3956, 0, 0.7264], ["Ga", "4i", 0.0386, 0, 0.3803], ["Ga", "4i", 0.2675, 0, 0.937]], "relaxed_in": "r²SCAN", "before_relaxation": {"source": "a calculated one from the Alexandria database", "space_group": "C2/m", "cell": {"a": 11.598, "b": 4.624, "c": 9.13, "beta": 108.33}, "sites": [["Sr", "2a", 0, 0, 0], ["Sr", "4i", 0.3236, 0, 0.3402], ["Ag", "4i", 0.3975, 0, 0.7282], ["Ga", "4i", 0.0337, 0, 0.3753], ["Ga", "4i", 0.2648, 0, 0.9326]]}}, "notes_on_the_results": {"notes": ["DFT reaches this structure both by itself and after a learned potential has taken the relaxation's first steps. No distortion of lower symmetry was looked for, except any that an order of spins or orbitals brings, so the crystal may be unstable against one.", "No lower state came from starting with parallel or opposed spins."]}, "run_times": {"relaxation_and_ground_state": ["The learned potential PET-MAD, first guess at the structure, which DFT may not use (9 atoms): 15 s on 4 vCPUs (AMD EPYC).", "r²SCAN single point, 5 runs (9 atoms): from 12 s (180 k-points, light settings) to 27 s (50 k-points, spin-polarised) on 4 vCPUs, summing to 90 s.", "r²SCAN single point, 8 runs: from 9 s (9 atoms, 162 k-points, spin-polarised, light settings) to 21 s (18 atoms, 90 k-points, spin-polarised, light settings) on 16 vCPUs (AMD EPYC), summing to 1.7 min.", "r²SCAN relaxation, 3 runs (9 atoms): from 9 s (72 k-points, 4 steps) to 27 s (200 k-points, 10 steps) on 16 vCPUs (AMD EPYC), summing to 52 s.", "r²SCAN single point with band energies (9 atoms, 240 k-points, bands at 282 k-points): 19 s on 16 vCPUs (AMD EPYC).", "Together these used 54 vCPU-minutes."]}}